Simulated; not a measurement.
{"formula": "In8As7P", "space_group": "F-43m", "property": "point defect", "of": {"defect": "Sn on In's site", "site": ["In", "16e", 0.1251, 0.1251, 0.1251]}, "method": {"name": "r²SCAN+rVV10 supercell at one k-point, searched from several starting structures in PBEsol, corrected for its size, and set against HSE06's band edges", "program": "VASP 6.6.1, with our DFT code for the band edges and the permittivity, and pydefect 0.10.1 for the correction", "known_error": "Twenty donors' levels were 0.15 eV from measured ones on average, but the seven deeper than 0.1 eV were 0.4 off and the worst 1.4; formation energies were 0.5 eV off for Schottky and Frenkel pairs, nearly all in halides, and a like calculation of neutral oxygen vacancies was 0.8 eV off."}, "caution": "Some of these results are doubtful; see the notes after them.", "values": {"host_band_gap_eV": 0.53, "stable_charges": [1, 0], "further_charges_may_be_stable": true, "transition_levels": [{"charges": "+1/0", "above_valence_band_eV": 0.53, "below_conduction_band_eV": 0.0, "kind": "shallow donor"}], "formation_energy_with_fermi_level_at_valence_band_top_eV": {"+1": -0.55, "0": -0.03}, "formation_energy_with_fermi_level_in_mid_gap_eV": -0.29, "growth_for_these_energies": {"favours_the_defect": "most", "chemical_potentials_from_elements_at_0_K_eV": {"Sn": 0.0, "In": -0.54}, "in_equilibrium_with": ["solid InP from the Materials Project", "solid SnAs from the Materials Project"]}}, "structure": {"cell": {"a": 12.114}, "sites": [["In", "16e", 0.1251, 0.1251, 0.1251], ["In", "16e", 0.6228, 0.6228, 0.6228], ["As", "4a", 0, 0, 0], ["As", "24g", 0.5004, 0.25, 0.25], ["P", "4b", 0.5, 0.5, 0.5]], "relaxed_in": "r²SCAN+rVV10", "starting_structure": "an ordered model of a disordered alloy, made by putting other elements into a structure from the Materials Project or the Crystallography Open Database and relaxing it with the learned potential PET-OMat"}, "ground_state": {"method": "r²SCAN+rVV10", "program": "our DFT code", "energy_above_hull_meV_per_atom": 2, "magnetic_order": "none"}, "notes_on_the_results": {"notes": ["Charges from +1 to −1 were calculated, in a supercell of 64 atoms whose images lie 12.1 Å apart. There, at one mean-value k-point, away from Γ, VASP relaxed nine defect structures with PBEsol, and then, with r²SCAN+rVV10, the best at each charge that the defect held. A relaxation stops, often at its first step in the second functional, once it is predicted to gain under 4 meV more in the first or 8 meV in the second, and that gain is counted. One that runs out of steps may have up to 50 meV left. The size correction (after Kumagai and Oba) uses a static permittivity of 14.5, from our DFT code's perturbation theory with r²SCAN. That functional gives this crystal a direct gap of only 0.26 eV, so the permittivity is a rough one, from a coarse k-mesh that avoids the points of high symmetry. Of two sites it is on the one that is lowest at a charge of +1, by 0.08 eV in PBEsol. Its other charges were started only there, and on another site its levels may differ.", "Aligned by the mean electrostatic potential, HSE06's valence-band top lies 0.15 eV below r²SCAN+rVV10's, and its conduction-band bottom 0.15 eV above r²SCAN+rVV10's, whose gap is 0.23 eV with the supercell's settings. Unless it is said below, a deep level stays put while those edges move, so its depth changes by that edge's shift.", "The level (+1/0) is shallow: no deeper state of its electron was found by a search that began in PBEsol, and a hydrogen-like model with a calculated band mass of 0.051 free-electron masses binds it by under 0.01 eV.", "At a charge of +1, it has 4 As at 2.62 Å, where In had 4 As at 2.62 Å.", "These energies put the crystal 2 meV per atom above its competing phases of other formulas, which is within the functional's error, so it is taken as level with them, which narrows the chemical potentials' range or fixes them.", "When neutral it costs about nothing, so it mixes freely with the host.", "A DX centre isn't ruled out, since the search has missed that deep state of charge −1 in other such donors. With so narrow a gap in r²SCAN the bands are far from parabolic, so the band mass is rough, and so is a shallow level's depth. Only the nearest neighbours are listed, so longer bonds may be left out.", "The remaining notes are on the crystal's structure and ground state.", "In r²SCAN+rVV10, a gap as narrow as this crystal's is often half the real one, or less."]}, "run_times": {"this_property": ["Our DFT code, r²SCAN single point, 2 runs (16 atoms): 9 s (3×3×3 k-mesh) and 18 s (5×5×5 k-mesh) on 4 vCPUs (AMD EPYC).", "Our DFT code, r²SCAN single point with band energies (16 atoms, 4×4×4 k-mesh, bands at 32 k-points): 14 s on 16 vCPUs (AMD EPYC).", "Our DFT code, r²SCAN single point with band energies, 3 runs (16 atoms, 4×4×4 k-mesh): from 13 s (bands at 2 k-points) to 17 s (bands at 4 k-points) on 4 vCPUs (AMD EPYC), summing to 45 s.", "Our DFT code, HSE06 single point (16 atoms, 4×4×4 k-mesh): 1.7 min on 16 vCPUs (AMD EPYC).", "Our DFT code, HSE06 single point with band energies (16 atoms, 4×4×4 k-mesh, bands at 2 k-points): 2.8 min on 16 vCPUs (AMD EPYC).", "Our DFT code, r²SCAN DFPT permittivity and Born charges with their ground state (16 atoms, 3×3×3 k-mesh): 91 s on 16 vCPUs (AMD EPYC).", "Our DFT code, r²SCAN DFPT Γ-point phonons with their ground state (16 atoms, 3×3×3 k-mesh): 12 min on 16 vCPUs (AMD EPYC).", "pydefect, finite-size charge corrections, 8 runs: 2 to 3 s each on 4 vCPUs (Intel Xeon), summing to 17 s.", "Its runs, timed or not, include those on the perfect crystal, and any on an element, but not those behind its hull of competing phases."]}}